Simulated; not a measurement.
{"formula": "Ni9CuSn2", "space_group": "P4/mmm", "property": "magnetocrystalline anisotropy and orbital moments", "method": {"name": "r²SCAN with spin–orbit coupling, in the projected form, by second variation, summed by tetrahedra, without the spins' canting", "program": "dft", "known_error": "On 20 ferromagnetic metals in our tests, given their measured structures and orders, it had the measured easy direction for 16 and the anisotropy constant within a factor of two for 10, but another order can reverse its sign. r²SCAN has no unique form for spins that can tilt. On 60 random magnets with small cells, in the DFT code but with smearing, older PAW data and coarser k-meshes, the spin–orbit part in its multicollinear form, which we trust less, differed from the projected form's by a median of 21%, and had the other sign for 6."}, "notes": ["These values belong to the calculated collinear order, which may well not be the real one, and another order would have others.", "The anisotropy field is 2K/M, the magnetic hardness is √(K/μ₀M²), and the bound on the energy product is for a coercivity as large as that field.", "The anisotropy is for 0 K, and includes the dipolar energy. We haven't tested the orbital moments against measurements.", "An element's sites are numbered as they come in the structure.", "The remaining notes are on the crystal's structure and ground state.", "r²SCAN can give a metal moments that are too large, or that the real one lacks, and can choose the wrong order."], "caution": "The crystal's structure or ground state is in some doubt; see the notes after the results.", "structure": {"cell": {"a": 3.654, "c": 10.75}, "sites": [["Ni", "1a", 0, 0, 0], ["Ni", "2e", 0, 0.5, 0.5], ["Ni", "2g", 0, 0, 0.3289], ["Ni", "4i", 0, 0.5, 0.1528], ["Cu", "1c", 0.5, 0.5, 0], ["Sn", "2h", 0.5, 0.5, 0.3248]], "relaxed_in": "r²SCAN", "starting_structure": "a calculated one from the Alexandria database"}, "values": {"anisotropy_constant_MJ_per_m3": 0.11, "anisotropy_energy_meV_per_magnetic_atom": 0.02, "easy_axis": "c", "direction_is_clear_of_the_k_point_error": true, "anisotropy_field_T": 1.2, "magnetic_hardness_parameter": 1.58, "bound_on_the_energy_product_kJ_per_m3": 11, "spin_magnetisation_T": 0.24, "orbital_moments_μB": {"spins along c": {"Ni1": 0.057, "Ni2": 0.014, "Ni3": 0.011, "Ni4": 0.029, "Cu": 0.005, "Sn": 0.002}, "spins along a": {"Ni1": 0.051, "Ni2": 0.009, "Ni3": 0.014, "Ni4": 0.03, "Cu": 0.004, "Sn": 0.001}}}, "ground_state": {"method": "r²SCAN", "program": "dft", "energy_above_hull_meV_per_atom": 45, "magnetic_order": "ferromagnetic", "kind_of_order_is_decided_in_this_method": false}, "notes_on_the_results": {"notes": ["Spin–orbit coupling is added to the collinear state by second variation. In r²SCAN the spin moments within atomic spheres are Ni1 0.74, Ni2 0.17, Ni3 0.20, Ni4 0.45, Cu 0.04 μB.", "The easy axis is c. Spins at right angles to it, along a, cost 0.0203 meV per magnetic atom more, so K = 0.113 MJ/m³, to within about 0.050 from the k-points and how they are summed.", "In meV per magnetic atom, the energy along a less that along c is made of +0.0153 from spin–orbit coupling in second variation with smearing, +0.0060 from removing the smearing and −0.0010 from the dipolar fields between the atoms (without a sample's shape). Half the change in each element's spin–orbit energy is Ni +0.0061, Cu +0.0070, Sn +0.0002. That splits what two elements cause together equally between them, and would add up to the first part if second order were exact.", "Orbital moments are means over a site's atoms, projected on orthogonalised (Löwdin) atomic orbitals, in second variation, and positive where parallel to the atom's spin.", "The dipolar part is summed over the spin density of the run without spin–orbit coupling. It leaves out each atom's field on itself, taking an atom to be all the points that lie nearest to it.", "In its projected form, r²SCAN sees the spin density only along the direction that is being tested, so a tilt of the spins away from that direction has no exchange field. Symmetry lets the spins cant when they lie along some of these directions. The projected form leaves out the energy of that canting, which can exceed the whole anisotropy, and reverse its sign.", "The finest k-mesh has 2,304 points. The directions' energies are summed on it by tetrahedra, which have no smearing but converge more slowly with the k-mesh. The density, the spin and orbital moments and the elements' shares have a Gaussian smearing of 0.1 eV. The PAW data and the cutoff, of 528 eV, are the defaults of the DFT code.", "The remaining notes are on the crystal's structure and ground state.", "The magnetic order is undecided, since the lowest states are too close to rank with confidence."]}, "run_times": {"this_property": ["r²SCAN single point (12 atoms, 288 k-points, spin-polarised): 64 s on 4 vCPUs (Intel Xeon).", "NumPy and SciPy, dipolar sum over the spin density: 11 s on 4 vCPUs (Intel Xeon).", "r²SCAN single point with force-theorem magnetic anisotropy, continued from the converged state (12 atoms, 288 k-points, 2,304-point k-mesh for the non-self-consistent bands, spin-polarised): 7.5 min on 4 vCPUs (Intel Xeon).", "Together these used 35 vCPU-minutes."]}}